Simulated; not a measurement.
{"formula": "NaAgF3", "space_group": "P2_1/c", "property": "refractive index and optical absorption", "method": {"name": "r²SCAN by independent particles, moved to HSE06's gap, without excitons, local fields, phonons or spin–orbit coupling", "program": "dft", "known_error": "We have no test on magnets, and in our tests on 54 other crystals with direct gaps over 1.2 eV, it missed the refractive index measured below the gap by 3% on average."}, "notes": ["The onsets share the error of HSE06's gap. We have no test on such magnets, and in our tests on 44 magnetic insulators of 3d metals HSE06 missed the measured gap by 0.7 eV on average.", "The remaining notes are on the crystal's structure and ground state.", "r²SCAN can choose the wrong magnetic order, or give one to a crystal that really has none."], "caution": "Some of these results are doubtful; see the notes after them.", "values": {"refractive_index_at_long_wavelengths": 1.86, "electronic_permittivity": 3.47, "refractive_index_at_589_nm": 2.12, "refractive_index_at_589_nm_by_polarisation": {"nearly perpendicular to the ab plane": 1.68, "at 7° from a": 2.29, "along b": 2.32}, "birefringence_at_long_wavelengths": 0.362, "birefringence_at_589_nm": 0.644, "abbe_number": null, "onset_of_direct_absorption_at_1_per_μm_eV": 2.71, "onset_above_band_gap_eV": 0.12, "onset_of_direct_absorption_at_10_per_μm_eV": 2.86, "direct_absorption_at_589_nm_per_μm": 0, "efficiency_of_an_ideal_solar_cell_0.5_μm_thick_by_direct_absorption_percent": 8.1}, "structure": {"cell": {"a": 5.671, "b": 5.854, "c": 9.851, "beta": 121.17}, "sites": [["Na", "4e", 0.2052, 0.057, 0.7203], ["Ag", "2a", 0, 0, 0], ["Ag", "2d", 0.5, 0, 0.5], ["F", "4e", 0.1674, 0.6795, 0.3892], ["F", "4e", 0.1442, 0.1859, 0.463], ["F", "4e", 0.4342, 0.1033, 0.2829]], "relaxed_in": "r²SCAN", "starting_structure": "a guess, made by putting other elements into another crystal's structure, and relaxing or resizing it with learned potentials"}, "ground_state": {"method": "r²SCAN", "program": "dft", "energy_above_hull_meV_per_atom": 3, "magnetic_order": "antiferromagnetic"}, "notes_on_the_results": {"notes": ["Every transition is moved up by 1.80 eV, which makes the least direct gap 2.71 eV, as in HSE06. The band gap in HSE06 is 2.59 eV, and without phonons nothing is absorbed between the two.", "The transition across r²SCAN's least direct gap is weak: its Kane energy 2|p|²/m is 0.10 eV, as a mean over polarisations. No transition at that point up to 3.0 eV higher has a mean Kane energy of 1 eV.", "Some polarisation reaches 1 per μm at 2.71 eV, and at 2.80 eV all of them do, a spread of 0.08 eV. The first polarisation lies along b and the last nearly perpendicular to the ab plane, 90° apart.", "Up to 10 eV, the mean ε₂, smoothed by 0.1 eV, has peaks of 11 at 3.0 eV, 1.0 at 4.8 eV and 2.5 at 5.6 eV.", "The mean index rises by 0.4329 from 656 to 486 nm, for an Abbe number of 2.6, which doesn't count, since the crystal absorbs at or near those wavelengths.", "Sunlight (AM1.5G) offers 5.1 mA/cm² above the band gap of 2.59 eV, of which a film 500 nm thick on a mirror, with no reflection at its front, absorbs 3.9 by direct transitions. With only the radiative loss of a perfect absorber with that gap, a film's efficiency would be 8.1%. That is as uncertain as the absorption near the edge.", "The shift exceeds the gap that it corrects, so the strength of the absorption near the edge is uncertain. Where that absorption is strong, the index is uncertain too, even at long wavelengths. In a magnet one shift for all transitions is crude, and those within an ion's own shell, which colour many such crystals, are missing.", "The remaining notes are on the crystal's structure and ground state.", "Without a U, the gap in r²SCAN of a compound with moments on an open d shell can be several times too narrow."]}, "run_times": {"this_property": ["HSE06 single point with band energies (40 atoms, 18 k-points, bands at 6 k-points, spin-polarised): 4.4 min on 32 vCPUs (Intel Xeon).", "r²SCAN single point with independent-particle optics (40 atoms, 75 k-points, 316 bands, k·p interpolation between the k-points, spin-polarised): 3.0 min on 16 vCPUs (AMD EPYC).", "r²SCAN single point with independent-particle optics (40 atoms, 75 k-points, 1 k-point for the optics, 51 empty bands, spin-polarised): 2.1 min on 16 vCPUs (Intel Xeon).", "Together these used 3.7 vCPU-hours."]}}